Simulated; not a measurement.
{"formula": "Sr2Au2Bi", "space_group": "Cmmm", "property": "phonon-limited electrical resistivity", "method": {"name": "An attempt at harmonic phonons and their coupling to the electrons by linear response in PBEsol, with spin–orbit coupling, and then at the Boltzmann equation, whose result our own script scales to the converged plasma energy", "program": "dft"}, "notes": ["The second relaxation and the linear response have no dispersion forces.", "The second relaxation has no spin–orbit coupling.", "It's in PBEsol since we don't run r²SCAN's linear response with spin–orbit coupling."], "caution": "Some of these results are doubtful; see the notes after them.", "structure": {"cell": {"a": 4.697, "b": 15.349, "c": 3.868}, "sites": [["Sr", "4i", 0, 0.127, 0], ["Au", "4j", 0, 0.2985, 0.5], ["Bi", "2c", 0.5, 0, 0.5]], "relaxed_in": "r²SCAN+rVV10", "starting_structure": "a calculated one from the Open Quantum Materials Database"}, "values": {"resistivity_300K_microohm_cm": null}, "ground_state": {"method": "r²SCAN+rVV10", "program": "dft", "energy_above_hull_meV_per_atom": 11, "magnetic_order": "none"}, "notes_on_the_results": {"notes": ["No value is given. In PBEsol it has an imaginary harmonic phonon, of 2.3i meV at q = (0.4, 1, 0.25) in the reciprocal axes of the cell that is given. The crystal may distort, or be held by its atoms' own motion, or the functional may be wrong. A mode this small can also come from too few k-points. In that phonon, Bi has 78% of the atoms' mean square displacement and Sr 16%. That displacement is 83% along c and 16% along a. Of the mean square motion between Bi and its nearest neighbours (Au), 1% is along the bonds and the rest across them. There were 3 runs, in which the phonons' mesh, the k-points and the Fermi surface's mesh stood for supercells of the following widths. At 11, 34 and 92 Å, some phonons came out imaginary between the calculated wavevectors. At 13, 39 and 103 Å, some phonons came out imaginary between the calculated wavevectors, and λ was 0.45. At 15, 30 and 91 Å, a calculated phonon was imaginary, at 2.3i meV. The last run that gave numbers is the one at 13, 39 and 103 Å.", "The run's numbers follow all the same. They may be far off.", "The DFT code relaxed the crystal again in PBEsol, where its volume is 1.6% smaller. Linear response gave its harmonic phonons and their coupling to the electrons, with spin–orbit coupling, on a mesh that stands for a supercell 13 Å wide. The electrons' smearing of 0.4 eV, with which the phonons were calculated, can hide a weak charge-density wave. For the sums over the Fermi surface, the phonons and their coupling were interpolated onto a much denser mesh.", "By the Boltzmann equation, phonons give a perfect crystal 32.7 μΩ cm at 300 K, as the inverse of its mean conductivity. It is 29.5 along a, 38.1 along b and 31.6 along c.", "Carriers, in PBEsol: a plasma energy of 4.08 eV, 0.31 states per eV per atom at the Fermi level, and a root mean square speed of 0.76 × 10⁶ m/s. The plasma energy is a root mean square over directions. It is 3.56 along a, 3.43 along b and 5.05 along c.", "Scattering: λ = 0.45, and λ_tr = 0.52 with each collision counted by how much it turns the current. Half of λ_tr comes from phonons under 4.3 meV. The lifetime, by Drude's formula, is 9.00 fs.", "In μΩ cm, the resistivity is 1207 λ_tr over the square of the plasma energy in eV, times 0.99 for how fully 300 K excites the phonons, and times 0.87 for the rest: the current favours the states that scatter least, and the bands change within kT of the Fermi level. With only the temperature and the phonons' excitation changed, as in Ziman's formula, it rises by 0.337% per K at 300 K, and falls to 7.82 μΩ cm at 77 K, where that formula errs high. Half of the resistivity at 77 K comes from phonons under 4.2 meV.", "The mean free path, weighted by the current, is 8.45 nm. A square wire 8 nm wide along c, the best of three directions at right angles, would have 46.0 μΩ cm, if its walls scatter every electron diffusely. Wires in other directions may differ: in our two tests on cubic metals, they gave up to 7% more in NiAl, and about twice as much in ReO₃.", "By Drude's formula, the resistivity is scaled from the plasma energy on the Fermi surface's mesh to the converged one. The mean free path isn't scaled, and its change with the mesh isn't given. With an eighth of the points on the mesh for the Fermi surface, the resistivity comes out 2% lower, and changes by up to 3% along single directions, and the wire's differs by 3%. The full mesh's density of states is within 3% of the converged one. These numbers are from the run at 13, 39 and 103 Å. At q = (0, 1, 0), q = (0, 1, 0.5), q = (0.5, 0.5, 0) and q = (0.5, 0.5, 0.5) in the reciprocal axes of the cell that is given, where a distortion would double the primitive cell, the phonons are merely interpolated, so an instability there could be missed. The usual correction of the interpolated phonons, from a finer mesh of k-points, couldn't be had, so they are interpolated plainly, which can put λ a fifth or more off."], "on_the_method": {"known_error": "In our tests on 16 heavy metals it gave 0.6 to 1.3 times the measured resistivities, and typically 0.85 times. Those runs had passed the checks that this one failed."}}, "run_times": {"this_property": ["PBEsol single point, 2 runs (5 atoms): 4 s (80 k-points) and 7 s (640 k-points) on 4 vCPUs (AMD EPYC).", "PBEsol relaxation (5 atoms, 270 k-points, 5 steps): 7 s on 4 vCPUs (AMD EPYC).", "PBEsol+SOC DFPT electron–phonon coupling with its ground state, Boltzmann resistivity and Eliashberg equations, completed despite an imaginary phonon, 2 runs (5 atoms): 42 min (405 k-points, 15-point q-mesh, 7,680-point fine k- and q-mesh) and 3.9 h (160 k-points, 20-point q-mesh, 4,320-point fine k- and q-mesh) on 60 vCPUs (Intel Xeon).", "PBEsol+SOC DFPT electron–phonon coupling with its ground state, Boltzmann resistivity and Eliashberg equations (5 atoms, 324 k-points, 12-point q-mesh, 6,144-point fine k- and q-mesh): 64 min on 60 vCPUs (Intel Xeon).", "Together these used 340 vCPU-hours."]}}